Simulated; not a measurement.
{"formula": "ZrTiNi2Cu2Al2", "space_group": "P-4m2", "property": "surface energy and work function", "of": {"face": "(1 0 1)", "terminations": ["ZrTi, with Ni at 0.81 Å beneath it as cut", "Cu, with Cu at 0.14 Å and 2 Al at 0.94 Å beneath it as cut"]}, "method": {"name": "r²SCAN on a slab", "program": "dft", "known_error": "In our r²SCAN tests, work functions were 0.2 eV too low on average and up to 0.7 (37 faces of 16 crystals), and five elements' mean surface energies within 21% of measurement; compounds' are untested."}, "notes": ["The slab has no spin, so any moment that Ni would take up at the face is left out.", "The surface stress is rough: in our test on one face of a metal, it went from 0.8 to 1.9 N/m with the mesh and the thickness.", "The slab's two sides differ, so its energy and stress are their means, and any pair of numbers is in the order of the terminations.", "The slab is bare and stoichiometric. A learned potential (PET-OMat) chose its cut and starting positions, from which r²SCAN relaxed it, with its middle held. A reconstruction may have been missed, and no other thickness was tried."], "structure": {"cell": {"a": 4.252, "c": 6.059}, "sites": [["Zr", "1a", 0, 0, 0], ["Ti", "1c", 0.5, 0.5, 0.5], ["Ni", "2g", 0, 0.5, 0.2662], ["Cu", "2g", 0, 0.5, 0.7305], ["Al", "1b", 0.5, 0.5, 0], ["Al", "1d", 0, 0, 0.5]], "relaxed_in": "r²SCAN", "starting_structure": "a calculated one from the Open Quantum Materials Database", "slab": {"atoms": 24, "thickness_A": 10.4, "surface_cell": {"a": 4.25, "b": 7.4, "gamma": 90.0}}}, "values": {"mean_surface_energy_J_per_m2": 2.11, "work_function_eV": [2.81, 3.82], "mean_tensile_surface_stress_averaged_over_directions_N_per_m": 3.3, "outer_atoms_move_out_from_slab_middle_A": [{"Zr": -0.01, "Ti": -0.17}, {"Cu": -0.2}]}, "ground_state": {"method": "r²SCAN", "program": "dft", "energy_above_hull_meV_per_atom": 20, "magnetic_order": "none"}, "notes_on_the_results": {"notes": ["The cut breaks 15.9 Ni–Cu (2.81 to 3.01 Å), 9.5 Ti–Al (3.01 to 3.03 Å), 9.5 Ti–Cu (2.54 Å), 9.5 Zr–Al (3.01 to 3.03 Å), 9.5 Zr–Cu (2.68 Å), 6.4 Cu–Al (2.54 to 2.68 Å), 6.4 Ni–Al (2.55 to 2.67 Å), 3.2 Ti–Ni (2.55 Å) and 3.2 Zr–Ni (2.67 Å) bonds per nm², for the two new faces together.", "Another cut of this face gives 2.1 J/m², as the mean of its two sides."]}, "run_times": {"this_property": ["The learned potential PET-OMat, first guess at the structure, which DFT may not use (8 atoms): 9 s on 4 vCPUs (AMD EPYC).", "The learned potential PET-OMat, screening and relaxations of candidate slabs, 3 runs (at most 112 atoms): from 40 s (1 face) to 4.8 min (13 faces) on 16 vCPUs (AMD EPYC), summing to 6.4 min.", "r²SCAN relaxation in a fixed cell, 4 runs (cell with vacuum): from 20 s (24 atoms, 81 k-points, 4 steps) to 86 s (48 atoms, 27 k-points, 5 steps) on 16 vCPUs, summing to 3.8 min.", "r²SCAN single point, 5 runs: from 28 s (24 atoms, 117 k-points, cell with vacuum) to 87 s (48 atoms, 52 k-points, cell with vacuum) on 16 vCPUs (AMD EPYC), summing to 3.8 min.", "r²SCAN single point, 3 runs (8 atoms): from 39 s (1,859 k-points) to 2.3 min (1,976 k-points) on 4 vCPUs (Intel Xeon), summing to 4.2 min.", "Together these used 4.0 vCPU-hours.", "These runs were for 4 cuts of its faces together."]}}